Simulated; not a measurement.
{"formula": "SnH5C2PO3", "space_group": "Cc", "property": "Bader charges", "method": {"name": "r²SCAN+rVV10, with Bader's analysis of the density", "program": "our DFT code", "known_error": "In our tests on over 100 crystals, our DFT code's and VASP's mean charges of an element differed by 0.01 e in the median, and by about 0.3 e at most, in perchlorates, where our DFT code's match a calculation with all the electrons."}, "notes": ["Sites are numbered by element in the order of the structure's list, and are given only where an element's atoms differ by 0.05 e or more.", "A Bader charge is not an oxidation state: in a salt it's usually smaller, and in an alloy it also counts how the atoms share the space.", "Our own script averages the atoms' charges, and gives any maximum of the density on a bond between two like atoms of a non-metal or metalloid to those atoms.", "The values leave out spin–orbit coupling.", "The remaining notes are on the crystal's structure and ground state.", "The gap in r²SCAN+rVV10 is typically 20 to 30% too narrow, by our tests."], "structure": {"cell": {"a": 4.597, "b": 18.291, "c": 6.396, "beta": 99.19}, "sites": [["Sn", "4a", 0, 0.0707, 0], ["H", "4a", 0.0702, 0.2632, 0.188], ["H", "4a", 0.1562, 0.3739, 0.8399], ["H", "4a", 0.2418, 0.2433, 0.9662], ["H", "4a", 0.3222, 0.1696, 0.366], ["H", "4a", 0.411, 0.3044, 0.1615], ["C", "4a", 0.0313, 0.3497, 0.9548], ["C", "4a", 0.1988, 0.2866, 0.0749], ["P", "4a", 0.4401, 0.0774, 0.621], ["O", "4a", 0.2245, 0.4647, 0.2136], ["O", "4a", 0.231, 0.0273, 0.4747], ["O", "4a", 0.3017, 0.1122, 0.7995]], "relaxed_in": "r²SCAN+rVV10", "starting_structure": "a measured one from the Crystallography Open Database"}, "values": {"mean_charges_e": {"Sn": 1.5, "H": 0.03, "C": -0.36, "P": 3.65, "O": -1.53}, "charges_of_unlike_sites_e": {"C1": -0.69, "C2": -0.03}, "mean_basin_volumes_Å3": {"Sn": 24.9, "H": 6.8, "C": 10.6, "P": 3.4, "O": 15.6}}, "ground_state": {"method": "r²SCAN+rVV10", "program": "our DFT code", "energy_above_hull_meV_per_atom": 17, "magnetic_order": "none"}, "run_times": {"this_property": ["Our DFT code, r²SCAN+rVV10 single point with Bader charges (24 atoms, 162 k-points): 25 s on 16 vCPUs (AMD EPYC)."]}}